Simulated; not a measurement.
{"formula": "Y2Ga7", "space_group": "P-3m1", "property": "electric field gradients and quadrupole couplings", "method": {"name": "r²SCAN", "program": "dft", "known_error": "In our tests on 74 crystals, 83 quadrupole couplings of various elements lay typically 10% from the measured ones, and within 25% four times in five, though small ones can be far off."}, "notes": ["The gradients are for atoms at rest. Vzz is the tensor's principal value of largest size. A coupling is the size of eQVzz/h, for the isotope's tabulated quadrupole moment Q (Stone, IAEA, INDC(NDS)-0833, 2021). A site's number counts its element's sites in the structure's order."], "caution": "Some of these results are doubtful; see the notes after them.", "structure": {"cell": {"a": 5.904, "c": 5.631}, "sites": [["Y", "2d", "1/3", "2/3", 0.1429], ["Ga", "1a", 0, 0, 0], ["Ga", "6i", 0.1807, 0.8193, 0.6662]], "relaxed_in": "r²SCAN", "starting_structure": "a calculated one from the Open Quantum Materials Database"}, "values": {"sites": {"Y": {"Vzz_1e21_V_per_m2": 0.51, "asymmetry": 0.0}, "Ga1": {"Vzz_1e21_V_per_m2": -3.52, "asymmetry": 0.0, "Vzz_axis": "along c", "isotope": "69Ga", "quadrupole_coupling_size_MHz": 14.5, "highest_NQR_line_MHz": 7.27}, "Ga2": {"Vzz_1e21_V_per_m2": 5.01, "asymmetry": 0.81, "Vzz_axis": "at 74° to its shortest bond (to Ga)", "isotope": "69Ga", "quadrupole_coupling_size_MHz": 20.7, "highest_NQR_line_MHz": 11.4}}}, "ground_state": {"method": "r²SCAN", "program": "dft", "energy_above_hull_meV_per_atom": 32, "magnetic_order": "none"}, "notes_on_the_results": {"notes": ["By Löwdin's projections, Ga1's p orbital along the axis of Vzz holds 0.72 electrons, and the two across it 0.71 each on average; Ga2's p orbital along the axis of Vzz holds 0.63 electrons, and the two across it 0.76 each on average. These counts move charge from anions to cations, so they compare only between sites with like neighbours, and to about 0.03 electron. In our tests an imbalance of under 0.2 electron followed the gradient poorly.", "At Y, a coarser mesh of k-points may change the gradient by up to a quarter, or by 0.04 × 10²¹ V/m² where it is small.", "Where the asymmetry is near 1, Vzz's sign and axis say little."]}, "run_times": {"this_property": ["r²SCAN single point with electric field gradients, 2 runs (9 atoms): 11 s (1,452 k-points) and 18 s (2,880 k-points) on 16 vCPUs (AMD EPYC).", "r²SCAN single point (9 atoms, 675 k-points): 32 s on 4 vCPUs (AMD EPYC).", "Together these used 9.9 vCPU-minutes."]}}